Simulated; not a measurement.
{"formula": "CuRuTaO6", "space_group": "Pc", "property": "relaxed structure and formation energy", "method": {"name": "r²SCAN+U (U = 3 eV on Cu)", "program": "dft", "known_error": "On oxides, oxysalts and halides of mono- and divalent Cu in our tests, each left out of the fit of its elements' energies, it missed measured formation enthalpies by 0.02 eV per atom on average. Its competing phases and elements may have used any of our builds. Put on one zero, their energies agreed within 0.13 meV per atom in nine of ten, but about one magnetic run in fifty ended in another state."}, "notes": ["A learned potential took the relaxation's first steps, and DFT finished it. No distortion of lower symmetry was looked for, except any that an order of spins or orbitals brings, so the crystal may be unstable against one.", "The values with spin–orbit coupling rest on a further run, with no atom moved and the spins started along c. All the others leave it out.", "The hull is built from a list of measured and predicted phases of these elements, in the same method. Most of those were relaxed by a learned potential and then loosely by DFT, which in a few left the potential's cell as it was.", "The energies of the metals with a U, and of O₂, F₂ and Cl₂, each have a shift that is fitted to measured formation enthalpies.", "A label such as O1 counts that element's sites, in the structure's order.", "Our list of phases has no other structure of this formula, so none was compared.", "Its gap is called direct or indirect in the zone of the magnetic cell, which is twice as large as the crystal's primitive cell and folds its bands.", "The magnetic orders were compared without spin–orbit coupling, which is strong on Ru, and can change which is lowest.", "r²SCAN+U can choose the wrong magnetic order, or give one to a crystal that really has none.", "Where Cu is beyond divalent, the gap and the moments can be false: r²SCAN with a U gave both to LaCuO₃, whose films are paramagnetic metals (Wang et al., arXiv:2504.07369, 2025).", "With a U, an order of the d orbitals can distort a crystal far more than it really does."], "caution": "Some of these results are doubtful; see the notes after them.", "structure": {"cell": {"a": 4.686, "b": 4.687, "c": 10.085, "beta": 116.38}, "sites": [["Cu", "2a", 0, 0.2461, 0], ["Ru", "2a", 0.3272, 0.2331, 0.3325], ["Ta", "2a", 0.6671, 0.269, 0.6688], ["O", "2a", 0.0248, 0.0608, 0.8297], ["O", "2a", 0.3039, 0.4381, 0.4962], ["O", "2a", 0.3757, 0.0289, 0.1807], ["O", "2a", 0.6049, 0.4785, 0.818], ["O", "2a", 0.6789, 0.0586, 0.4977], ["O", "2a", 0.9696, 0.4315, 0.1681]], "relaxed_in": "r²SCAN+U (U = 3 eV on Cu)", "before_relaxation": {"source": "a calculated one from the Alexandria database", "space_group": "P4_2nm", "cell": {"a": 4.67, "c": 9.201}, "sites": [["Cu", "2a", 0, 0, 0], ["Ru", "2a", 0, 0, 0.3382], ["Ta", "2a", 0, 0, 0.6655], ["O", "4c", 0.1991, 0.1991, 0.504], ["O", "4c", 0.2007, 0.2007, 0.1804], ["O", "4c", 0.2093, 0.2093, 0.8271]]}}, "values": {"formation_energy_eV_per_atom": -1.836, "energy_above_hull_meV_per_atom": 33, "band_gap_eV": 0.89, "gap_is_direct": false, "least_direct_gap_eV": 0.92, "density_g_per_cm3": 7.39, "volume_Å3_per_atom": 11.02, "magnetic_order": "antiferromagnetic", "kind_of_order_is_decided_in_this_method": true, "net_moment_μB_per_formula_unit": 0.0, "formation_energy_with_spin_orbit_eV_per_atom": -1.835, "band_gap_with_spin_orbit_eV": 0.87, "dimensions_of_bonding": 3, "is_polar": true, "nearest_neighbours_Å": {"Ru–O": 1.9, "Ta–O": 1.92, "Cu–O": 1.97}, "neighbours": {"Cu": "6 O at 1.97 to 2.23 Å [CuO₆ octahedron, uneven bonds, angles 80 to 101°]", "Ru": "6 O at 1.90 to 1.99 Å [RuO₆ octahedron, angles 80 to 98°]", "Ta": "6 O at 1.92 to 2.01 Å [TaO₆ octahedron, angles 77 to 97°]", "O1, O2, O3, O5 and O6": "1 Ru at 1.90 to 1.99 Å, 1 Cu at 1.97 to 2.15 Å and 1 Ta at 1.98 to 2.01 Å", "O4": "1 Ta at 1.92 Å, 1 Ru at 1.93 Å (Ta–O–Ru 139°) and 1 Cu at 2.23 Å"}, "shortest_distances_of_other_pairs_Å": {"Cu–Ta": 2.99, "Cu–Ru": 3.0, "Ru–Ta": 3.04}, "lowest_mixture_of_other_formulas": [{"formula": "CuTa2O6", "space_group": "Pmmm", "share_of_atoms": 0.5, "formation_energy_eV_per_atom": -2.673, "structure_is_from": "OQMD"}, {"formula": "Ru2O5", "space_group": "C2/c", "share_of_atoms": 0.389, "formation_energy_eV_per_atom": -1.136, "structure_is_from": "Alexandria"}, {"formula": "CuO", "space_group": "C2/c", "share_of_atoms": 0.111, "formation_energy_eV_per_atom": -0.813, "structure_is_from": "the Materials Project"}], "energy_above_that_mixture_meV_per_atom": 33}, "notes_on_the_results": {"notes": ["The crystal's relaxation began in space group P4_2nm with 18 atoms in the primitive cell, and didn't keep that symmetry.", "Through its 6 O, Cu shares edges with 1 Ru and 1 Ta, and corners with 4 Ru and 4 Ta. Through its 6 O, Ru shares edges with 1 Cu and 1 Ta, and corners with 4 Cu and 4 Ta. Through its 6 O, Ta shares edges with 1 Cu and 1 Ru, and corners with 4 Cu and 4 Ru.", "The formation energy is relative to Cu's fitted energy, hcp Ru, bcc Ta and O₂'s fitted energy.", "Occupations of the d shells' natural orbitals, out of 1 for each spin, with U = 3 eV on Cu: Cu, majority 1.00 × 2, 0.99 × 2, 0.98 and minority 1.00, 0.99 × 2, 0.96, 0.32.", "The electrons with a U may settle in several states, and this is the lowest that a search found in this cell. The orbitals with a U have less symmetry than the starting structure, and the atoms were free to follow.", "The crystal has moments on Ru, which has no U, and in our tests on such compounds the gap in r²SCAN+U was typically a third of HSE06's."]}, "run_times": {"relaxation_and_ground_state": ["The learned potential PET-MAD, first guess at the structure, which DFT may not use (18 atoms): 13 s on 4 vCPUs (AMD EPYC).", "r²SCAN+U single point, 17 runs: from 15 s (18 atoms, 100 k-points, light settings) to 47 s (18 atoms, 192 k-points, spin-polarised) on 4 vCPUs (AMD EPYC), summing to 8.2 min.", "r²SCAN+U single point, 39 runs (spin-polarised): from 15 s (18 atoms, 100 k-points, light settings) to 79 s (36 atoms, 96 k-points) on 16 vCPUs (AMD EPYC), summing to 21 min.", "r²SCAN+U search for the lowest filling of the orbitals, 3 runs (spin-polarised, light settings): from 44 s (18 atoms, 16 k-points) to 73 s (18 atoms, 18 k-points) on 4 vCPUs (AMD EPYC), summing to 2.7 min.", "r²SCAN+U relaxation, 20 runs (spin-polarised): from 20 s (18 atoms, 100 k-points, 6 steps) to 1.9 min (36 atoms, 54 k-points, 9 steps) on 16 vCPUs (AMD EPYC), summing to 22 min.", "r²SCAN+U single point with band energies, 4 runs (36 atoms, spin-polarised): from 34 s (32 k-points, bands at 13 k-points) to 98 s (96 k-points, bands at 89 k-points) on 16 vCPUs (AMD EPYC), summing to 4.0 min.", "r²SCAN+U+SOC single point with band energies (36 atoms, 32 k-points, bands at 13 k-points): 68 s on 16 vCPUs (AMD EPYC).", "Together these used 14 vCPU-hours."]}}